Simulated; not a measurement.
{"formula": "La2CuSnO6", "space_group": "P2_1/m", "property": "lattice thermal conductivity", "of": {"temperature_K": 300}, "method": {"name": "the phonons' Boltzmann equation with three-phonon, four-phonon and isotope scattering but none by spins, and wave-like tunnelling between branches, on forces from r²SCAN", "program": "The DFT code, phono3py 4.13 and FourPhonon 1.3, with our own scripts for the force constants", "known_error": "In our test of r²SCAN near 300 K on 44 crystals that are bonded in three dimensions, it lay typically 13% above single crystals' measured values and 50% above polycrystals', and one in ten was off by a factor of 2. None of those was a metal or a magnet, or held hydrogen."}, "notes": ["The crystal is taken as perfectly ordered, and any mixing of its elements on one kind of site, as in a solid solution, would usually lower the conductivity, and greatly if their masses differ widely.", "The conductivity is a mean over directions, for the perfect lattice as it is at 0 K, whether or not that survives to this temperature.", "The force constants were fitted to the forces in 70 randomly displaced supercells, with Born charges found by perturbation theory with PBEsol+U, on the crystal as relaxed in that, with a U of 7 eV on Cu.", "The forces are those of the antiferromagnetic state that was calculated, at 0 K. Heat that the spins carry is left out, and so is their scattering of phonons. That scattering would lower the lattice's part, above all where the spins are disordered. In our test at 300 K, MnF₂, MnO and MnTe, and NiO and Fe₂O₃ with a U, came out at 0.7 to 1.4 times their measured conductivities, but Cr₂O₃ at 3.4 times.", "The strongest bonds set the cubic forces' share, which says little of a loosely held atom.", "The carriers' medians are weighted by the heat that each mode carries, and that of the free path needn't be the product of the other two. These medians follow whichever modes still carry the heat, so more scattering can raise them.", "Branches are counted from the lowest at each wavevector.", "The phonons' mesh has 125 wavevectors, and a listed mode's share of the heat is that of all its equivalent wavevectors together. The modes nearest Γ also stand for the longer waves that the mesh misses, so their shares, and those of the lowest frequencies, depend on the mesh.", "Tunnelling between branches is in the conductivity, and is left out of the shares of the heat and of the medians.", "An element's sites are numbered in the order in which the structure lists them.", "The heat capacity and the diffusivity too are the vibrations' alone.", "Wavevectors q are in the reciprocal axes of the conventional cell.", "The values leave out spin–orbit coupling.", "The remaining notes are on the crystal's structure and ground state.", "r²SCAN can choose the wrong magnetic order, or give one to a crystal that really has none."], "caution": "The crystal's structure or ground state is in some doubt; see the notes after the results.", "values": {"conductivity_W_per_m_K": 2.8, "conductivity_by_axis_W_per_m_K": {"a": 3.0, "b": 3.4, "c": 2.1}, "isotopically_pure_conductivity_W_per_m_K": 2.8, "conductivity_in_100_nm_grains_W_per_m_K": 2.1, "conductivity_by_axis_within_one_100_nm_grain_W_per_m_K": {"a": 2.3, "b": 2.6, "c": 1.5}, "frequency_below_which_heat_is_carried_in_100_nm_grains_cm-1": {"50%": 54, "90%": 312}, "percent_of_heat_by_the_lowest_three_branches_in_100_nm_grains": 58, "lattice_thermal_diffusivity_mm2_per_s": 1.1, "isochoric_heat_capacity_MJ_per_m3_K": 2.61, "heat_carriers": {"median_free_path_nm": 43, "median_speed_km_per_s": 2.7, "median_lifetime_ps": 12, "percent_of_heat_capacity_that_carries_half_the_heat": 0.34}, "frequency_below_which_heat_is_carried_cm-1": {"50%": 47, "90%": 216}, "percent_of_heat_by_frequency_cm-1": {"0 to 50": 53, "50 to 100": 28, "100 to 150": 6, "150 to 200": 3, "200 to 250": 3, "250 to 300": 1, "300 to 350": 1, "350 to 400": 1, "over 400": 5}, "percent_of_heat_by_branch": {"1": 24, "2": 32, "3": 16, "4": 3, "5": 1, "6": 1, "7 to 120": 24}, "modes_that_carry_the_most_heat": [{"branch": 2, "at": "q = (1/5, 0, 0)", "equivalent_wavevectors": 2, "frequency_cm-1": 27, "speed_km_per_s": 3.0, "lifetime_ps": 51, "percent_of_heat": 5.2}, {"branch": 3, "at": "q = (1/5, 0, 0)", "equivalent_wavevectors": 2, "frequency_cm-1": 51, "speed_km_per_s": 5.5, "lifetime_ps": 14, "percent_of_heat": 4.8}, {"branch": 2, "at": "q = (0, 1/5, 0)", "equivalent_wavevectors": 2, "frequency_cm-1": 28, "speed_km_per_s": 3.1, "lifetime_ps": 44, "percent_of_heat": 4.6}, {"branch": 3, "at": "q = (0, 1/5, 0)", "equivalent_wavevectors": 2, "frequency_cm-1": 52, "speed_km_per_s": 5.6, "lifetime_ps": 12, "percent_of_heat": 4.2}, {"branch": 3, "at": "q = (0, 0, 1/5)", "equivalent_wavevectors": 2, "frequency_cm-1": 40, "speed_km_per_s": 4.9, "lifetime_ps": 18, "percent_of_heat": 4.1}, {"branch": 2, "at": "q = (0, 0, 1/5)", "equivalent_wavevectors": 2, "frequency_cm-1": 23, "speed_km_per_s": 2.9, "lifetime_ps": 46, "percent_of_heat": 3.8}, {"branch": 1, "at": "q = (0, 1/5, 0)", "equivalent_wavevectors": 2, "frequency_cm-1": 26, "speed_km_per_s": 3.0, "lifetime_ps": 34, "percent_of_heat": 3.3}, {"branch": 1, "at": "q = (0, 1/5, 1/5)", "equivalent_wavevectors": 4, "frequency_cm-1": 33, "speed_km_per_s": 2.7, "lifetime_ps": 22, "percent_of_heat": 2.8}], "heat_capacity_weighted_anharmonic_linewidth_percent_of_frequency": 2.8, "cubic_forces_at_classical_thermal_displacements_percent_of_harmonic": 17, "four_phonon_percent_of_heat_carrying_phonons_scattering": 5, "tunnelling_percent_of_conductivity": 21}, "structure": {"cell": {"a": 7.792, "b": 7.794, "c": 8.599, "beta": 91.35}, "sites": [["La", "2e", 0.21, 0.25, 0.2434], ["La", "2e", 0.229, 0.25, 0.8041], ["La", "2e", 0.7184, 0.25, 0.7885], ["La", "2e", 0.7205, 0.25, 0.2268], ["Cu", "2a", 0, 0, 0], ["Cu", "2b", 0.5, 0, 0], ["Sn", "2c", 0, 0, 0.5], ["Sn", "2d", 0.5, 0, 0.5], ["O", "2e", 0.0753, 0.25, 0.5423], ["O", "2e", 0.4766, 0.25, 0.4164], ["O", "2e", 0.5288, 0.25, 0.0101], ["O", "2e", 0.9663, 0.25, 0.9731], ["O", "4f", 0.0509, 0.5524, 0.7285], ["O", "4f", 0.2485, 0.543, 0.4255], ["O", "4f", 0.2503, 0.0329, 0.0377], ["O", "4f", 0.4415, 0.0517, 0.725]], "relaxed_in": "r²SCAN", "starting_structure": "a calculated one from the Materials Project"}, "ground_state": {"method": "r²SCAN", "program": "dft", "energy_above_hull_meV_per_atom": 19, "magnetic_order": "antiferromagnetic"}, "notes_on_the_results": {"notes": ["The conductivity would be 5% higher without four-phonon scattering, and unchanged in the relaxation-time approximation.", "Our own correction for the longest sound waves, which phono3py's mesh samples poorly, gives 17% of the conductivity.", "The grains' walls are taken to scatter every phonon. The conductivity in grains includes 0.61 W/(m K) of tunnelling, which was calculated again with the walls' scattering added to the modes' widths. The values by axis within one grain include tunnelling.", "Tunnelling isn't calculated again for the mean values without four-phonon scattering and with one isotope of each element, but is held at 0.61 W/(m K).", "By the fitted force constants, the lowest optical mode at Γ is 57 cm⁻¹, with 76% of its kinetic energy on La (28% on La3 and 25% on La4) and 10% on O; and the lowest mode of the waves that double the cell, at q = (0, 0, 1/2), is 38 cm⁻¹, moving the atoms mostly along a, with 59% of its kinetic energy on La (28% on La4 and 21% on La1), 27% on Sn (16% on Sn2 and 12% on Sn1) and 14% on O. Under 40 cm⁻¹ the fit can be off by tens of cm⁻¹, and can hide a weak instability. A mode can be low because its atoms are heavy, so these shares needn't show which atom is held most loosely.", "A separate calculation of its harmonic spectrum, by frozen waves, found no imaginary mode at its own wavevectors.", "The remaining notes are on the crystal's structure and ground state.", "Without a U, the gap in r²SCAN of a compound with moments on an open d shell can be several times too narrow."]}, "run_times": {"this_property": ["Drawing of randomly displaced supercells: 6 s on 4 vCPUs (AMD EPYC).", "r²SCAN single point, 74 runs (spin-polarised): from 34 s (120 atoms, 4 k-points) to 3.9 min (200 atoms, 2×2×2 k-mesh) on 16 vCPUs, summing to 2.1 h.", "PBEsol+U single point, 3 runs (40 atoms, spin-polarised): from 19 s (3×3×3 k-mesh) to 89 s (90 k-points) on 16 vCPUs (AMD EPYC), summing to 2.2 min.", "PBEsol+U search for the lowest filling of the orbitals (40 atoms, 6 k-points, spin-polarised, light settings): 39 s on 4 vCPUs (AMD EPYC).", "PBEsol+U relaxation (40 atoms, 3×3×3 k-mesh, spin-polarised, 6 steps): 31 s on 16 vCPUs (AMD EPYC).", "PBEsol+U single point with band energies, 2 runs (40 atoms, 90 k-points, spin-polarised): 59 s (bands at 42 k-points) and 1.7 min (bands at 108 k-points) on 16 vCPUs (AMD EPYC).", "PBEsol+U DFPT permittivity and Born charges with their ground state (40 atoms, 36 k-points, further k-points of its own for the field's response, spin-polarised): 3.5 min on 16 vCPUs (AMD EPYC).", "phono3py and FourPhonon, phonon Boltzmann transport with three-phonon scattering and randomly sampled four-phonon processes, after a fit of force constants to given forces (40 atoms, 125 three-phonon q-points): 22 min on 16 vCPUs (Intel Xeon).", "Together these used 42 vCPU-hours."]}}